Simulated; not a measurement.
{"formula": "PmCuOS", "space_group": "P4/nmm", "property": "orbital make-up of the electronic states", "method": {"name": "r²SCAN, with Löwdin's projections of the states", "program": "our DFT code", "known_error": "In our tests on 61 crystals, our DFT code and VASP agreed within 0.05 eV on a centre and 1 point on a share nine times in ten, but another choice of orbitals often changes a share by 10 to 60% of itself, and typically moves a centre by 0.1 eV, or by 0.3 for an early metal's d and 0.7 for a metal's p."}, "notes": ["Our DFT code projects the states on free atoms' orbitals, made orthogonal by Löwdin's method, and our own script averages over energy, so counts and shares are approximate.", "A shell's centre is the mean energy of the middle 80% of its filled states, over all its element's atoms, and its marks are the means around their 10% and 90% points. Its count includes its share of the bonds, so a formally empty shell has one too.", "What a shell has below the lowest energy that is counted, as in the 2s bands of N, O and F, is left out, so its count can be short.", "Energies are from the valence-band top, and states are counted down to −12 eV. A shell may have gaps between its marks, so its centre is a mean and needn't be a level. Weight in a distant band can pull a mark far out, and the centre too.", "The shares of the highest filled and the lowest empty state are means over any states that are degenerate with them. Those within 0.3 eV can differ, since a flatter band nearby can outweigh that state.", "The d shell of Pm is wide enough to take in part of the neighbours' states, so its weight in the filled states can be too high.", "The remaining notes are on the crystal's structure and ground state.", "Pm is calculated as trivalent, with its 4f electrons held in the core, so their moment and levels are left out. Its PAW file is pslibrary's, regenerated with an added f projector that was set by agreement with VASP.", "r²SCAN puts Cu's and Ag's filled d levels too high, so such a compound's gap is typically 0.6 to 1.1 eV too narrow, and can close."], "caution": "Some of these results are doubtful; see the notes after them.", "structure": {"origin_choice": 2, "cell": {"a": 3.901, "c": 8.426}, "sites": [["Pm", "2c", 0.25, 0.25, 0.3559], ["Cu", "2a", 0.75, 0.25, 0], ["O", "2b", 0.75, 0.25, 0.5], ["S", "2c", 0.25, 0.25, 0.8341]], "relaxed_in": "r²SCAN", "starting_structure": "a calculated one from the Open Quantum Materials Database"}, "values": {"filled_shells": {"Pm 5d": {"electrons_per_atom": 1.4, "centre_eV": -4.05, "lower_mark_eV": -5.4, "upper_mark_eV": -1.9}, "Cu 3d": {"electrons_per_atom": 9.8, "centre_eV": -2.08, "lower_mark_eV": -3.9, "upper_mark_eV": -0.8}, "O 2p": {"electrons_per_atom": 4.8, "centre_eV": -3.53, "lower_mark_eV": -4.7, "upper_mark_eV": -2.4}, "S 3p": {"electrons_per_atom": 4.9, "centre_eV": -3.86, "lower_mark_eV": -5.8, "upper_mark_eV": -0.7}}, "shares_within_0.3_eV_of_the_valence_band_top_percent": {"Cu 3d": 48, "S 3p": 45, "O 2p": 3, "Pm 5d": 2, "the rest": 2}, "shares_within_0.3_eV_of_the_conduction_band_bottom_percent": {"S 3p": 18, "Pm 5d": 10, "O 2p": 1, "Cu 3d": 1, "the rest": 71}, "shares_of_the_highest_filled_state_percent": {"S 3p": 49, "Cu 3d": 45, "O 2p": 4, "Pm 5d": 1, "the rest": 1}, "shares_of_the_lowest_empty_state_percent": {"S 3p": 14, "Pm 5d": 7, "Cu 3d": 1, "the rest": 78}}, "ground_state": {"method": "r²SCAN", "program": "our DFT code", "energy_above_hull_meV_per_atom": 11, "magnetic_order_without_4f_moments": "none"}, "notes_on_the_results": {"notes": ["The rest of the states lies in shells that aren't named, such as most elements' outer s, or in no orbital, as between the atoms. At the conduction-band bottom it is so large that the named shells are a poor description. Most metals' empty p shells aren't projected on, so their neighbours' counts and shares take in part of that weight."]}, "run_times": {"this_property": ["Our DFT code, r²SCAN single point with density of states (8 atoms, 147 k-points, 1,372-point k-mesh for the density of states): 8 s on 16 vCPUs (Intel Xeon)."]}}